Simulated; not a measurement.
{"formula": "GdBiO3", "space_group": "Cm", "property": "lattice thermal conductivity", "of": {"temperature_K": 300}, "method": {"name": "harmonic phonons by finite displacements in r²SCAN", "program": "Our DFT code for the forces and phonopy 4.13 for the interpolation, with our own scripts for the force constants and sums", "known_error": "In our tests of r²SCAN, 11 of 136 crystals with a measured structure had an imaginary mode, and in 7 crystals whose lowest mode was at 20i to 73i cm⁻¹, VASP's lay within 9 cm⁻¹ of it."}, "notes": ["Wavevectors q are in the reciprocal axes of the conventional cell.", "The vibrations are calculated without spin–orbit coupling, which can shift them with such heavy atoms.", "The remaining notes are on the crystal's structure and ground state.", "With spin–orbit coupling a gap in r²SCAN is usually too narrow, so it needn't be nearer the real one than the gap without.", "r²SCAN can choose the wrong magnetic order, or give one to a crystal that really has none."], "caution": "Some of these results are doubtful; see the notes after them.", "structure": {"cell": {"a": 8.934, "b": 8.694, "c": 4.452, "beta": 89.48}, "sites": [["Gd", "4b", 0, 0.2441, 0], ["Bi", "2a", 0.1872, 0, 0.5162], ["Bi", "2a", 0.7133, 0, 0.64], ["O", "2a", 0.1074, 0, 0.9812], ["O", "2a", 0.4974, 0, 0.856], ["O", "4b", 0.0345, 0.1859, 0.4924], ["O", "4b", 0.2593, 0.3202, 0.9395]], "relaxed_in": "r²SCAN", "starting_structure": "a calculated one from the Alexandria database"}, "values": {"conductivity_W_per_m_K": null}, "ground_state": {"method": "r²SCAN", "program": "our DFT code", "energy_above_hull_meV_per_atom": 72, "magnetic_order": "antiferromagnetic"}, "notes_on_the_results": {"notes": ["No conductivity was calculated, since the Boltzmann equation needs every phonon to be real.", "There are imaginary modes at 1 of the 6 wavevectors that were calculated. The lowest calculated mode is 15i cm⁻¹ at q = (0, 0, 1/2). It has 56% of its kinetic energy on Bi and 40% on O. O moves furthest. So the crystal would probably distort at 0 K, unless zero-point motion prevents it. Heat can make such a structure stable, which harmonic phonons can't show.", "The remaining notes are on the crystal's structure and ground state.", "Without spin–orbit coupling, a wide gap in r²SCAN of an oxide of Bi is typically within about 10% of the measured edge of absorption."]}, "run_times": {"this_property": ["Our DFT code, r²SCAN single point, 148 runs (spin-polarised): from 13 s (20 atoms, 48 k-points) to 1.8 min (40 atoms, 24 k-points) on 16 vCPUs (AMD EPYC), summing to 1.7 h.", "Our DFT code, PBEsol single point (20 atoms, 30 k-points, spin-polarised): 23 s on 4 vCPUs (AMD EPYC).", "Our DFT code, PBEsol single point (20 atoms, 108 k-points, spin-polarised): 20 s on 16 vCPUs (AMD EPYC).", "Our DFT code, PBEsol relaxation (20 atoms, 30 k-points, spin-polarised, 6 steps): 16 s on 16 vCPUs (AMD EPYC).", "Our DFT code, PBEsol single point with band energies, 4 runs (20 atoms, 108 k-points, spin-polarised): from 22 s (bands at 15 k-points) to 41 s (bands at 77 k-points) on 16 vCPUs (AMD EPYC), summing to 2.1 min.", "Our DFT code, PBEsol DFPT permittivity and Born charges with their ground state (20 atoms, 48 k-points, 288-point k-mesh for the field's response in a reduced basis, spin-polarised): 5.2 min on 16 vCPUs (AMD EPYC).", "phonopy, phonon spectrum and thermal properties from given force constants (10 atoms): 3 s on 4 vCPUs (Intel Xeon).", "phonopy, phonon density of states from given force constants (10 atoms): 2 s on 4 vCPUs (Intel Xeon).", "Together these used 30 vCPU-hours."]}}